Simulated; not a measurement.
{"step": "SiHOCH3* → CH3O* + SiH*", "face": "ZrSi₂(021)", "about": "Part of a network of reactions for the thermal atomic layer deposition of ZrSi2 on itself. The slab was cut from the crystal at rev-vdW-DF2's lattice (a = 3.698, b = 14.789, c = 3.674 Å), and is 8.9 Å thick, with its lowest 56% of atoms held and Si outermost. In rev-vdW-DF2 it had the lowest surface energy, by only 2.8%, of 36 endings of 9 low-index faces that aren't polar, each in its smallest cell, at chemical potentials midway between those of the film's equilibria with its two neighbouring solids. In rev-vdW-DF2's tests of this slab with Cl, CO and an adatom, a finer k-mesh than the energies' moved an energy of adsorption by up to 0.02 eV (1.3%), a wider cell (where the site was the same) by 0.03 eV (2.3%), and more held layers by 0.10 eV (7.1%), where the percentages are of those energies' mean size. By rev-vdW-DF2's static energies this ending would take up more Si even at the film's Si-poor limit, so a lone fragment here binds to a face that would probably be partly covered.", "method": "Plane-wave PAW DFT in our DFT code. rev-vdW-DF2 made the structures and vibrations, from starts that learned potentials proposed, and r²SCAN+rVV10, optB88-vdW and RPBE are single points on those structures. optB88-vdW is close kin to rev-vdW-DF2, so their agreement shows little, and RPBE has no dispersion, so it binds large fragments too weakly. A star marks what is adsorbed. Each fragment is alone in its cell on a clean face, where a film that grows is crowded and rough. Energies are electronic, with no zero-point energy unless they say so. The slab is Zr18Si36, with its lowest 30 atoms held, in a cell of 0.92 nm² by 25 Å, with a dipole correction. Its k-mesh is 2×2 shifted for structures and 3×3 for energies, which are extrapolated from a Gaussian smearing of 0.2 eV. Each energy had a search for lower electronic states. rev-vdW-DF2's also tested for a magnet, and the other methods have spin only where it found one. Wavenumbers are with the slab held still, so by the reduced mass the stretch of a bond to one of its atoms is too low, by up to about half where that atom is much the lighter. Reactants and products are each at their lowest found, and apart, from runs that aren't among those timed here. Atoms count as bonded within 1.22 times the sum of their covalent radii plus 0.1 Å, and hollows of different stacking aren't told apart.", "search": "The learned potential PET-MAD began 18 scans and 40 guesses with the bonds half made, and refined the lowest, which it also tried at 24 other places. Another learned potential climbed from 32 copies of the lowest tops. DFT tried 3 of the lowest paths, and a lower one may exist. Moves between sites and conformers are taken to be faster than the step. One calculator jumped between all these structures, which is the likely cause of any warning on its trajectory's energy.", "known_errors": ["Against 15 barriers of small molecules on Ru, Rh, Ir and NiAl, derived from measurements (three are those of functionals that match molecular beams, one of them RPBE), the mean absolute error was 0.41 eV (46% of the mean size) in rev-vdW-DF2, 0.50 (55%) in r²SCAN+rVV10, 0.35 (39%) in optB88-vdW and 0.16 (18%) in RPBE. On average rev-vdW-DF2 put the 7 from the gas 0.56 eV (77%) too low, the 5 splittings on the surface 0.29 eV (31%) too low and the 3 recombinations 0.28 eV (22%) too high. In rev-vdW-DF2, 29 differences between them of over 0.2 eV (0.87 on average) were 58% off, and 86% had the right sign. So rev-vdW-DF2 missed our pass mark (0.2 eV and 25%, with differences under 50% off and 85% right in sign). RPBE met it. Trends between faces are barely tested. No measured case had a halogen, a precursor or a large ligand, or was on Mo or a silicide.", "A random 162 steps were searched again on PET-MAD alone, about three times as hard and from another seed. In rev-vdW-DF2 its top was over 0.1 eV lower (about 14% of a typical barrier) in 24, and that much higher in 11. Only 10 of the lower ones were converged saddles that lead to the products, and those were at most 0.5 eV lower.", "As a test of the program alone, VASP made r²SCAN+rVV10 single points on the same structures for 1099 steps of smaller fragments without spin. Its barriers differed from our DFT code's by a mean 0.004 eV (0.6% of their mean size), and by at most 0.03."], "outcome": "The top is a saddle that was converged on DFT's forces, with a negative curvature along its mode. DFT relaxations from its two sides gave the structures before and after it. Those could stop at 0.05 eV/Å, so either may be a shelf and no true minimum.", "top_above_the_reactants_eV": {"rev-vdW-DF2": 0.49, "r²SCAN+rVV10": 0.6, "optB88-vdW": 0.51, "RPBE": 0.39, "range": "0.21 eV, 42% of their mean size (0.11 eV without RPBE)"}, "reaction_energy_eV": {"rev-vdW-DF2": -0.81, "r²SCAN+rVV10": -0.9, "optB88-vdW": -0.77, "RPBE": -0.85, "range": "0.13 eV, 16% of their mean size (0.13 eV without RPBE)", "signs": "agree"}, "rates": {"about": "By transition-state theory, at kT/h over the highest in free energy of the top and the two sides, with no tunnelling, diffusion or count of equivalent paths. Where two fragments meet, a constant is per site, and is to be multiplied by both coverages. The adsorbate's atoms vibrate harmonically on a rigid slab, with imaginary modes and those under 50 cm⁻¹ raised to that, which understates the entropy of what is loosely bound.", "°C": [200, 300, 400], "forward": {"rev-vdW-DF2_zero_point_change_to_the_top_eV": -0.05, "rev-vdW-DF2_prefactor_over_the_top_at_300_°C_per_s": "1.7e+13", "log10_rate_constant_per_s": {"rev-vdW-DF2": [8.4, 9.3, 9.9], "r²SCAN+rVV10": [7.3, 8.4, 9.1], "optB88-vdW": [8.2, 9.1, 9.8], "RPBE": [9.5, 10.2, 10.7], "range": [2.2, 1.8, 1.6], "range_without_RPBE": [1.1, 0.9, 0.8]}}, "backward": {"rev-vdW-DF2_zero_point_change_to_the_top_eV": -0.02, "rev-vdW-DF2_prefactor_over_the_top_at_300_°C_per_s": "3.3e+12", "log10_rate_constant_per_s": {"rev-vdW-DF2": [-1.2, 1.2, 2.9], "r²SCAN+rVV10": [-3.3, -0.5, 1.5], "optB88-vdW": [-1.0, 1.3, 3.0], "RPBE": [-0.6, 1.7, 3.3], "range": [2.7, 2.2, 1.8], "range_without_RPBE": [2.3, 1.8, 1.5]}}}, "in_rev-vdW-DF2": {"apart": {"SiHOCH3*": "O to 1 Zr; Si to 2 Si and 2 Zr", "CH3O*": "O to 1 Si and 1 Zr", "SiH*": "Si to 2 Si and 2 Zr"}, "along_the_path": {"before": {"eV_against_the_top_on_the_structures_mesh": -0.16, "parting_O5–Si6_Å": 1.8, "bonded": "O to 1 Si; Si to 1 Si and 1 Zr"}, "top": {"eV_against_the_top_on_the_structures_mesh": 0.0, "parting_O5–Si6_Å": 2.25, "bonded": "O to 1 Si; Si to 2 Si and 1 Zr"}, "after": {"eV_against_the_top_on_the_structures_mesh": -0.6, "parting_O5–Si6_Å": 3.95, "bonded": "O to 1 Si; Si to 2 Si and 2 Zr"}}, "at_the_top": {"bonds_to_the_slab_Å": {"O5–Si(s)": [1.78], "Si6–Si(s)": [2.33, 2.65], "Si6–Zr(s)": [2.6]}, "own_bonds_Å": {"C1–H2": 1.1, "C1–H3": 1.1, "C1–H4": 1.1, "C1–O5": 1.44, "O5–Si6": 2.25, "Si6–H7": 1.5}, "bader_charge_e": -0.65, "bader_charges_e": {"C1": 0.44, "H2": 0.01, "H3": 0.03, "H4": 0.02, "O5": -1.33, "Si6": 0.78, "H7": -0.61}, "work_function_eV": {"clean": 4.95, "with_it": 4.26}, "d_band_centre_of_the_bonded_atoms_when_clean_eV": 1.29, "largest_move_of_a_slab_atom_Å": 0.15, "wavenumbers_cm-1": "193i 74 95 98 171 238 247 322 404 489 587 960 1120 1139 1407 1432 1442 2112 2916 2987 3017", "structure_Å": "C1 0.00 0.00 2.26; H2 -0.39 1.00 2.01; H3 0.53 0.04 3.22; H4 -0.83 -0.72 2.34; O5 0.94 -0.45 1.27; Si6 3.00 0.42 0.97; H7 3.22 0.68 2.43; Si(s) 0.46 -0.88 -0.39; Zr(s) 3.08 -0.61 -1.42; Si(s) 2.39 2.19 -0.42; Si(s) 5.46 0.02 0.08"}}, "run_times": ["a search for a fragment's poses with the learned potential PET-MAD (61 atoms): 451 s on 16 vCPUs (Intel Xeon).", "a search for a step's saddles with the learned potential PET-MAD (61 atoms): 838 s on 16 vCPUs (Intel Xeon).", "rev-vdW-DF2 search for a saddle and its ends in our DFT code, with the learned potential PET-MAD choosing the steps, 2 runs (61 atoms): 192 to 515 s each on 16 vCPUs (AMD EPYC).", "rev-vdW-DF2 relaxation of a slab in our DFT code (54 atoms): 18 s on 16 vCPUs (AMD EPYC).", "rev-vdW-DF2 single point on a slab in our DFT code, with a search for lower electronic states, 3 runs (54 to 61 atoms): 11 to 229 s each on 16 vCPUs (AMD EPYC, Intel Xeon).", "r²SCAN+rVV10 single point on a slab in our DFT code, with a search for lower electronic states, 2 runs (54 to 61 atoms): 105 to 125 s each on 16 vCPUs (Intel Xeon).", "optB88-vdW single point on a slab in our DFT code, with a search for lower electronic states, 2 runs (54 to 61 atoms): 26 to 50 s each on 16 vCPUs (AMD EPYC, Intel Xeon).", "RPBE single point on a slab in our DFT code, with a search for lower electronic states, 2 runs (54 to 61 atoms): 16 to 18 s each on 16 vCPUs (AMD EPYC).", "searches for saddles and their ends with a learned potential, and not DFT (61 atoms): 22 s on one shared H100.", "rev-vdW-DF2 force constants of an adsorbate by finite differences in our DFT code, 2 runs (61 atoms): 148 to 167 s each on 16 vCPUs (AMD EPYC)."]}